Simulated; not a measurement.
{"formula": "Y2ZnRhO6", "space_group": "P2_1/c", "property": "electronic permittivity and Born charges", "method": {"name": "HSE06 perturbation theory, with the ions held, on the structure from r²SCAN, in its magnetic order", "program": "dft", "known_error": "In our tests of HSE06 on 15 magnetic insulators, beside four in which it gave no value or didn't finish, the electronic permittivity was typically 6% from the measured one, and no crystal's mean error was much over 10%, except in two compounds of Eu, whose values were 20 and 51% too high, but no tested crystal had a moment on a 4d or 5d metal."}, "notes": ["The indices and the reflectance, at normal incidence, hold well below the gap and above the vibrations, and the polarisability is by Clausius and Mossotti's relation. A single permittivity is a mean over directions, and the single index and the reflectance follow from the mean electronic permittivity. The principal indices are listed lowest first, and the birefringence is their spread.", "Tensors have x along a and y in the plane of a and b, and a Born tensor is that of the atom at its site's listed position, with a row for each direction of the field. An element's sites are numbered in the structure's order.", "The structure's stability wasn't tested in HSE06.", "The remaining notes are on the crystal's structure and ground state.", "r²SCAN can choose the wrong magnetic order, or give one to a crystal that really has none."], "caution": "Some of these results are doubtful; see the notes after them.", "values": {"electronic_permittivity": 5.55, "refractive_index": 2.36, "principal_refractive_indices": [2.286, 2.38, 2.399], "birefringence": 0.113, "reflectance_below_the_gap": 0.163, "electronic_polarisability_Å3_per_formula_unit": 16.4, "electronic_permittivity_tensor": [[5.23, 0, 0], [0, 5.76, 0], [0, 0, 5.66]], "born_charges_e": [{"site": "Y", "mean": 3.93, "tensor": [[3.95, -0.03, 0.29], [0.51, 4.13, 0.19], [-0.16, 0.54, 3.72]]}, {"site": "Zn", "mean": 2.92, "tensor": [[2.73, 0.19, -0.43], [-0.46, 3.06, 0.03], [0.48, 0.09, 2.96]]}, {"site": "Rh", "mean": 3.95, "tensor": [[3.27, 1.19, -0.21], [0.84, 4.09, 0.17], [-0.48, 0.24, 4.49]]}, {"site": "O1", "mean": -2.29, "tensor": [[-2.6, 0.42, -0.16], [0.39, -2.29, 0.18], [-0.25, 0.01, -2.0]]}, {"site": "O2", "mean": -2.56, "tensor": [[-2.14, -0.91, -0.3], [-0.68, -3.43, -0.55], [-0.22, -0.6, -2.11]]}, {"site": "O3", "mean": -2.51, "tensor": [[-2.22, 0.13, 0.49], [0.27, -1.99, 0.14], [0.63, 0.24, -3.34]]}]}, "structure": {"cell": {"a": 5.297, "b": 5.68, "c": 9.204, "beta": 124.44}, "sites": [["Y", "4e", 0.2215, 0.0775, 0.747], ["Zn", "2a", 0, 0, 0], ["Rh", "2d", 0.5, 0, 0.5], ["O", "4e", 0.1266, 0.1917, 0.44], ["O", "4e", 0.2603, 0.7022, 0.4373], ["O", "4e", 0.3765, 0.0428, 0.2546]], "relaxed_in": "r²SCAN", "starting_structure": "a guess, made by putting other elements into another crystal's structure, and relaxing or resizing it with learned potentials"}, "ground_state": {"method": "r²SCAN", "program": "dft", "energy_above_hull_meV_per_atom": 39, "magnetic_order": "antiferromagnetic"}, "notes_on_the_results": {"notes": ["Where the gap without exact exchange is narrow or closed, as it is here, HSE06's electronic permittivity can be far off.", "The remaining notes are on the crystal's structure and ground state.", "Without a U, the gap in r²SCAN of a compound with moments on an open d shell can be several times too narrow.", "The ground state leaves out spin–orbit coupling, which is strong on Rh, and can change or remove the moments, and with them the order and any gap."]}, "run_times": {"this_property": ["HSE06 single point (40 atoms, 16 k-points, spin-polarised): 6.3 min on 16 vCPUs (Intel Xeon).", "HSE06 DFPT permittivity and Born charges with their ground state (40 atoms, 16 k-points, further k-points of its own for the field's response, spin-polarised): 23 min on 32 vCPUs (Intel Xeon).", "Together these used 14 vCPU-hours."]}}